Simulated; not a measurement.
{"formula": "Ba2OsN4", "space_group": "P2_1/m", "property": "effective masses", "method": {"name": "r²SCAN without spin–orbit coupling or phonons, as the bare bands' conductivity masses, averaged over each edge's carriers at 300 K", "program": "The DFT code and BoltzTraP2 26.3.1"}, "notes": ["A carrier's mass is the harmonic mean over directions.", "The distance to the next band is the least at one k-point, among the states within 0.1 eV of the edge.", "Coordinates of k are in the reciprocal axes of the conventional cell.", "The remaining notes are on the crystal's structure and ground state.", "The gap in r²SCAN is typically 20 to 30% too narrow, by our tests."], "caution": "Some of these results are doubtful; see the notes after them.", "values": {"electron_mass_mₑ": 1.4, "electron_masses_by_direction_mₑ": {"along b": 0.89, "at 3° from c": 1.3, "at 3° from the normal to the bc plane": 3.9}, "electron_density_of_states_mass_mₑ": 1.9, "effective_density_of_conduction_states_at_300_K_per_cm3": 6.4e+19, "conduction_bottom_at": "Γ", "distance_to_the_next_conduction_band_eV": 0.56, "hole_mass_mₑ": 12, "hole_masses_by_direction_mₑ": {"along b": 6.5, "at 14° from the normal to the bc plane": 19, "at 14° from c": 22}, "hole_density_of_states_mass_mₑ": 18, "effective_density_of_valence_states_at_300_K_per_cm3": 1.9e+21, "valence_top_at": "near k = (0.4, 0, −0.6)", "distance_to_the_next_valence_band_eV": 0.0}, "structure": {"cell": {"a": 6.182, "b": 5.975, "c": 7.963, "beta": 108.39}, "sites": [["Ba", "2e", 0.2055, 0.25, 0.0197], ["Ba", "2e", 0.2918, 0.25, 0.557], ["Os", "2e", 0.7755, 0.25, 0.2169], ["N", "2e", 0.5647, 0.25, 0.3274], ["N", "2e", 0.6412, 0.25, 0.9829], ["N", "4f", 0.0458, 0.5107, 0.7222]], "relaxed_in": "r²SCAN", "starting_structure": "a calculated one from the Alexandria database"}, "ground_state": {"method": "r²SCAN", "program": "dft", "energy_above_hull_meV_per_atom": 28, "magnetic_order": "none"}, "notes_on_the_results": {"notes": ["The remaining notes are on the crystal's structure and ground state.", "The crystal lies 28 meV per atom above another structure of this formula, one from our own calculations in space group C2/m."], "on_the_method": {"known_error": "We have no test on bands as narrow as its holes', whose masses depend strongly on the functional, and whose real carriers often hop as small polarons."}}, "run_times": {"this_property": ["r²SCAN single point with band energies, 5 runs (14 atoms, 36 k-points): from 10 s (bands at 63 k-points) to 21 s (bands at 320 k-points) on 16 vCPUs (Intel Xeon), summing to 75 s.", "r²SCAN single point with band energies, 2 runs (14 atoms, 36 k-points): 9 s (bands at 1 k-point) and 23 s (bands at 36 k-points) on 4 vCPUs (Intel Xeon).", "BoltzTraP2, band interpolation and Boltzmann transport (14 atoms, 8 bands, 612 irreducible k-points): 30 s on 4 vCPUs (AMD EPYC).", "Together these used 24 vCPU-minutes."]}}